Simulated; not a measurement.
{"formula": "Cu2ZnSiTe2S2", "space_group": "C2", "property": "lattice thermal conductivity", "of": {"temperature_K": 600}, "method": {"name": "the phonons' Boltzmann equation with three-phonon, four-phonon and isotope scattering, and wave-like tunnelling between branches, on forces from r²SCAN", "program": "The DFT code, phono3py 4.13 and FourPhonon 1.3, with our own scripts for the force constants", "known_error": "In our test of r²SCAN near 300 K on 7 crystals with such strongly damped phonons, it was typically a factor of 1.4 from the measured value, and mostly too low."}, "notes": ["Te and S are ordered here on sites with like surroundings, over which a real sample may mix them at random. The conductivity is the ordered model's. Scattering by disorder is left out, so the disordered alloy's may be several times lower, above all where it mixes unlike masses.", "The conductivity is a mean over directions, for the perfect lattice as it is at 0 K, whether or not that survives to this temperature.", "The force constants were fitted to the forces in 178 randomly displaced supercells, with Born charges found by perturbation theory with r²SCAN.", "The strongest bonds set the cubic forces' share, which says little of a loosely held atom.", "The carriers' medians are weighted by the heat that each mode carries, and that of the free path needn't be the product of the other two. These medians follow whichever modes still carry the heat, so more scattering can raise them.", "Branches are counted from the lowest at each wavevector.", "The phonons' mesh has 1,430 wavevectors, and a listed mode's share of the heat is that of all its equivalent wavevectors together. The modes nearest Γ also stand for the longer waves that the mesh misses, so their shares, and those of the lowest frequencies, depend on the mesh. The four-phonon rates are sampled at random, so the lifetime and share of a mode that is scattered mostly that way can be far off.", "Tunnelling between branches is in the conductivity, and is left out of the shares of the heat and of the medians.", "The grains' walls are taken to scatter every phonon. The values by axis within one grain have the bulk crystal's tunnelling.", "Wavevectors q are in the reciprocal axes of the conventional cell.", "The values leave out spin–orbit coupling.", "The remaining notes are on the crystal's structure and ground state.", "r²SCAN puts Cu's and Ag's filled d levels too high, so such a compound's gap is typically 0.6 to 1.1 eV too narrow, and can close."], "caution": "Some of these results are doubtful; see the notes after them.", "structure": {"cell": {"a": 12.405, "b": 5.602, "c": 5.575, "beta": 115.35}, "sites": [["Cu", "4c", 0.2496, 0, 0.3062], ["Zn", "2a", 0, 0.4745, 0], ["Si", "2b", 0, 0.0402, 0.5], ["Te", "4c", 0.1335, 0.7689, 0.871], ["S", "4c", 0.1192, 0.245, 0.383]], "relaxed_in": "r²SCAN", "starting_structure": "a calculated one from the Open Quantum Materials Database"}, "values": {"conductivity_W_per_m_K": 2.7, "conductivity_by_axis_W_per_m_K": {"a": 2.7, "b": 2.7, "c": 2.7}, "principal_conductivities_W_per_m_K": [2.6, 2.7, 2.8], "isotopically_pure_conductivity_W_per_m_K": 2.7, "conductivity_in_100_nm_grains_W_per_m_K": 1.6, "conductivity_by_axis_within_one_100_nm_grain_W_per_m_K": {"a": 1.6, "b": 1.6, "c": 1.6}, "frequency_below_which_heat_is_carried_in_100_nm_grains_cm-1": {"50%": 42, "90%": 69}, "percent_of_heat_by_the_lowest_three_branches_in_100_nm_grains": 89, "lattice_thermal_diffusivity_mm2_per_s": 1.5, "isochoric_heat_capacity_MJ_per_m3_K": 1.85, "heat_carriers": {"median_free_path_nm": 55, "median_speed_km_per_s": 2.4, "median_lifetime_ps": 21, "percent_of_heat_capacity_that_carries_half_the_heat": 0.39}, "frequency_below_which_heat_is_carried_cm-1": {"50%": 35, "90%": 56}, "percent_of_heat_by_frequency_cm-1": {"0 to 20": 23, "20 to 30": 19, "30 to 40": 19, "40 to 50": 20, "50 to 60": 12, "60 to 70": 2, "70 to 80": 1, "over 80": 5}, "percent_of_heat_by_branch": {"1": 37, "2": 32, "3": 25, "4": 1, "5": 1, "6": 1, "7 to 24": 4}, "modes_that_carry_the_most_heat": [{"branch": 1, "at": "q = (0, 0, 1/13)", "equivalent_wavevectors": 2, "frequency_cm-1": 12, "speed_km_per_s": 2.8, "lifetime_ps": 200, "percent_of_heat": 3.2}, {"branch": 3, "at": "q = (0, 1/11, 0)", "equivalent_wavevectors": 2, "frequency_cm-1": 23, "speed_km_per_s": 4.2, "lifetime_ps": 66, "percent_of_heat": 2.9}, {"branch": 3, "at": "q = (0, 0, 1/13)", "equivalent_wavevectors": 2, "frequency_cm-1": 23, "speed_km_per_s": 4.5, "lifetime_ps": 63, "percent_of_heat": 2.7}, {"branch": 1, "at": "q = (1/5, 1/11, −1/13)", "equivalent_wavevectors": 4, "frequency_cm-1": 18, "speed_km_per_s": 2.1, "lifetime_ps": 120, "percent_of_heat": 2.2}, {"branch": 3, "at": "q = (0, 1/11, 1/13)", "equivalent_wavevectors": 4, "frequency_cm-1": 35, "speed_km_per_s": 4.6, "lifetime_ps": 27, "percent_of_heat": 2.2}, {"branch": 1, "at": "q = (1/5, 0, 0)", "equivalent_wavevectors": 2, "frequency_cm-1": 15, "speed_km_per_s": 2.5, "lifetime_ps": 140, "percent_of_heat": 2.2}, {"branch": 3, "at": "q = (1/5, 0, −1/13)", "equivalent_wavevectors": 2, "frequency_cm-1": 28, "speed_km_per_s": 4.6, "lifetime_ps": 40, "percent_of_heat": 2.0}, {"branch": 3, "at": "q = (1/5, 1/11, 0)", "equivalent_wavevectors": 4, "frequency_cm-1": 38, "speed_km_per_s": 4.4, "lifetime_ps": 23, "percent_of_heat": 1.8}], "heat_capacity_weighted_anharmonic_linewidth_percent_of_frequency": 6.3, "that_linewidth_without_four_phonon_scattering_percent": 3.6, "cubic_forces_at_classical_thermal_displacements_percent_of_harmonic": 29, "four_phonon_percent_of_heat_carrying_phonons_scattering": 20, "tunnelling_percent_of_conductivity": 5}, "ground_state": {"method": "r²SCAN", "program": "dft", "energy_above_hull_meV_per_atom": 54, "magnetic_order": "none"}, "notes_on_the_results": {"notes": ["The direction of the lowest principal value lies 32° from the normal to b and c.", "The conductivity would be 26% higher without four-phonon scattering, and unchanged in the relaxation-time approximation.", "Our own correction for the longest sound waves, which phono3py's mesh samples poorly, gives 15% of the conductivity.", "Tunnelling isn't calculated again for the mean values without four-phonon scattering, with one isotope of each element and in grains, but is held at 0.13 W/(m K).", "By the fitted force constants, the lowest optical mode at Γ is 68 cm⁻¹, with 42% of its kinetic energy on Te, 30% on Cu and 24% on Zn; and the lowest mode of the waves that double the cell, at q = (1/2, 1/2, 1/2), is 51 cm⁻¹, with 51% of its kinetic energy on Cu and 42% on Te.", "At 600 K its phonons are strongly damped. Heat then also shifts their frequencies, which is left out, and can change the value by a third or more.", "A separate calculation of its harmonic spectrum, by frozen waves, found no imaginary mode at its own wavevectors."]}, "run_times": {"this_property": ["Drawing of randomly displaced supercells: 1 s on 4 vCPUs (Intel Xeon).", "r²SCAN single point, 62 runs: from 9 s (40 atoms, 2×2×2 k-mesh) to 36 s (40 atoms, 3×3×3 k-mesh) on 16 vCPUs (AMD EPYC), summing to 15 min.", "r²SCAN single point, 120 runs: from 16 s (24 atoms, 9 k-points) to 48 s (32 atoms, 12 k-points) on 4 vCPUs (AMD EPYC), summing to 58 min.", "r²SCAN DFPT permittivity and Born charges with their ground state (8 atoms, 128 k-points, further k-points of its own for the field's response): 73 s on 16 vCPUs (AMD EPYC).", "phono3py and FourPhonon, phonon Boltzmann transport with three-phonon scattering and randomly sampled four-phonon processes, after a fit of force constants to given forces (8 atoms, 1,430 three-phonon q-points): 5.0 min on 16 vCPUs (Intel Xeon).", "Together these used 9.4 vCPU-hours."]}}